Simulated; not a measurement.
{"formula": "BaCa2AgF8", "space_group": "P-1", "property": "Bader charges", "method": {"name": "r²SCAN, with Bader's analysis of the density", "program": "our DFT code", "known_error": "In our tests on over 100 crystals, our DFT code's and VASP's mean charges of an element differed by 0.01 e in the median, and by about 0.3 e at most, in perchlorates, where our DFT code's match a calculation with all the electrons."}, "notes": ["Sites are numbered by element in the order of the structure's list, and are given only where an element's atoms differ by 0.05 e or more.", "A Bader charge is not an oxidation state: in a salt it's usually smaller, and in an alloy it also counts how the atoms share the space.", "Our own script averages the atoms' charges, and gives any maximum of the density on a bond between two like atoms of a non-metal or metalloid to those atoms.", "The remaining notes are on the crystal's structure and ground state.", "r²SCAN can choose the wrong magnetic order, or give one to a crystal that really has none."], "caution": "The crystal's structure or ground state is in some doubt; see the notes after the results.", "structure": {"cell": {"a": 4.028, "b": 5.762, "c": 7.907, "alpha": 86.18, "beta": 89.67, "gamma": 86.34}, "sites": [["Ag", "1a", 0, 0, 0], ["Ba", "1b", 0, 0, 0.5], ["Ca", "2i", 0.496, 0.4886, 0.7598], ["F", "2i", 0.0223, 0.3209, 0.2523], ["F", "2i", 0.0454, 0.2173, 0.7811], ["F", "2i", 0.4326, 0.7518, 0.9845], ["F", "2i", 0.5096, 0.7209, 0.4843]], "relaxed_in": "r²SCAN", "starting_structure": "a calculated one from the Alexandria database"}, "values": {"mean_charges_e": {"Ag": 1.26, "Ba": 1.7, "Ca": 1.71, "F": -0.8}, "charges_of_unlike_sites_e": {"F1": -0.84, "F2": -0.75, "F3": -0.76, "F4": -0.85}, "mean_basin_volumes_Å3": {"Ag": 16.1, "Ba": 22.8, "Ca": 11.9, "F": 14.9}}, "ground_state": {"method": "r²SCAN", "program": "our DFT code", "energy_above_hull_meV_per_atom": 68, "magnetic_order": "ferromagnetic", "kind_of_order_is_decided_in_this_method": false}, "notes_on_the_results": {"notes": ["The remaining notes are on the crystal's structure and ground state.", "The magnetic order is undecided, since the lowest states are too close to rank with confidence.", "The gap depends on the order: in r²SCAN and on the same k-points, another state, with opposed spins and no net moment, has a gap that is 0.08 eV wider.", "Without a U, the gap in r²SCAN of a compound with moments on an open d shell can be several times too narrow."]}, "run_times": {"this_property": ["Our DFT code, r²SCAN single point with Bader charges (12 atoms, 240 k-points, spin-polarised): 32 s on 16 vCPUs (AMD EPYC)."]}}